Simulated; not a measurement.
{"formula": "Sr7Nb6O21", "space_group": "R-3", "property": "relaxed structure and formation energy", "method": {"name": "r²SCAN", "program": "dft", "known_error": "On oxides and halides in our tests, it missed measured formation enthalpies by 0.07 eV per atom and volumes by 1% on average. Its competing phases and elements may have used one too. Put on one zero, their energies agreed within 0.13 meV per atom in nine of ten, but about one magnetic run in fifty ended in another state."}, "notes": ["The hull is built from a list of measured and predicted phases of these elements, in the same method. Most of those were relaxed by a learned potential and then loosely by DFT, which in a few left the potential's cell as it was.", "In our tests the cohesive energies of 22 transition metals missed by 0.4 eV per atom on average, and a compound carries its elements' errors in proportion.", "The states at the Fermi level are averaged over about 0.1 eV.", "A label such as Sr1 counts that element's sites, in the structure's order.", "The formation energy is relative to fcc Sr (ferromagnetic in r²SCAN, unlike the real metal; the moments lower that metal by about 8 meV per Sr atom), bcc Nb and O₂ molecules.", "Our list of phases has no other structure of this formula, so none was compared."], "structure": {"cell": {"a": 5.679, "c": 48.53}, "sites": [["Sr", "3a", 0, 0, 0], ["Sr", "6c", 0, 0, 0.1525], ["Sr", "6c", 0, 0, 0.2327], ["Sr", "6c", 0, 0, 0.3837], ["Nb", "6c", 0, 0, 0.0728], ["Nb", "6c", 0, 0, 0.3095], ["Nb", "6c", 0, 0, 0.457], ["O", "9e", 0.5, 0, 0], ["O", "18f", 0.0048, 0.4623, 0.2398], ["O", "18f", 0.001, 0.4388, 0.1404], ["O", "18f", 0.0054, 0.5243, 0.6196]], "relaxed_in": "r²SCAN", "before_relaxation": {"source": "a measured one from the Crystallography Open Database", "space_group": "R-3", "cell": {"a": 5.67, "c": 48.364}, "sites": [["Sr", "3a", 0, 0, 0], ["Sr", "6c", 0, 0, 0.1503], ["Sr", "6c", 0, 0, 0.2294], ["Sr", "6c", 0, 0, 0.3804], ["Nb", "6c", 0, 0, 0.0729], ["Nb", "6c", 0, 0, 0.3063], ["Nb", "6c", 0, 0, 0.4567], ["O", "9e", 0.5, 0, 0], ["O", "18f", 0.0027, 0.4523, 0.2393], ["O", "18f", 0.004, 0.461, 0.142], ["O", "18f", 0.0043, 0.5327, 0.6227]]}}, "values": {"formation_energy_eV_per_atom": -3.182, "energy_above_hull_meV_per_atom": 0, "cohesive_energy_eV_per_atom": 6.44, "band_gap_eV": 0.0, "states_at_fermi_level_per_eV_per_atom": 0.12, "unenhanced_sommerfeld_coefficient_mJ_per_K2_per_mol_of_atoms": 0.28, "density_g_per_cm3": 5.54, "volume_Å3_per_atom": 13.29, "magnetic_order": "none", "dimensions_of_bonding": 3, "is_polar": false, "nearest_neighbours_Å": {"Nb–O": 1.86, "Sr–O": 2.56}, "neighbours": {"Sr1 and Sr4": "12 O at 2.66 to 2.97 Å [SrO₁₂ cuboctahedron]", "Sr2": "12 O (6 at 2.56 to 2.58 and 6 at 3.24 to 3.32 Å) [distorted SrO₁₂ anticuboctahedron]", "Sr3": "12 O (3 at 2.56, 3 at 2.63 and 6 at 3.09 Å) [SrO₁₂ cuboctahedron]", "Nb1 and Nb2": "6 O at 1.96 to 2.04 Å [NbO₆ octahedron, angles 87 to 96°]", "Nb3": "6 O (3 at 1.86 and 3 at 2.19 Å) [NbO₆ octahedron, uneven bonds, angles 80 to 102°]", "O1 and O4": "2 Nb at 2.01 to 2.04 Å (172 to 180° apart) and 4 Sr at 2.72 to 3.09 Å", "O2": "2 Nb at 1.96 and 2.19 Å (163° apart) and 4 Sr (2 at 2.63 to 2.66 and 2 at 3.09 to 3.32 Å)", "O3": "1 Nb at 1.86 Å and 3 Sr (2 at 2.56 and 1 at 2.58 Å)"}, "shortest_distances_of_other_pairs_Å": {"Sr–Nb": 3.45, "Sr–Sr": 3.55}, "lowest_mixture_of_other_formulas": [{"formula": "Sr5Nb4O15", "space_group": "P-3c1", "share_of_atoms": 0.706, "formation_energy_eV_per_atom": -3.215, "structure_is_from": "the Materials Project"}, {"formula": "SrNbO3", "space_group": "Pnma", "share_of_atoms": 0.294, "formation_energy_eV_per_atom": -3.095, "structure_is_from": "the Materials Project"}], "energy_above_that_mixture_meV_per_atom": -2}, "measured": ["Measured at an unlisted temperature: a = 5.670 Å and c = 48.364 Å (Schückel and Müller-Buschbaum, Zeitschrift für anorganische und allgemeine Chemie, 1985; COD 2002341). The relaxed volume is 0.7% larger. In the measured cell, the relaxed fractional coordinates put every atom within 0.16 Å of its measured place.", "Measured: volume 13.20 Å³/atom (diffraction)."], "notes_on_the_results": {"notes": ["DFT reaches this structure both by itself and after a learned potential has taken the relaxation's first steps. No distortion of lower symmetry was looked for, except any that an order of spins or orbitals brings, so the crystal may be unstable against one.", "Through their 12 O, Sr1 and Sr4 each share faces with 6 Sr and 8 Nb, and corners with 12 Sr. Through its 12 O, Sr2 shares faces with 7 Sr and 4 Nb, and corners with 9 Sr and 3 Nb. Through its 12 O, Sr3 shares faces with 7 Sr and 7 Nb, and corners with 9 Sr. Through their 6 O, Nb1 and Nb2 each share faces with 8 Sr, and corners with 6 Nb (Nb–O–Nb 163 to 180°). Through its 6 O, Nb3 shares faces with 7 Sr, and corners with 3 Sr and 3 Nb (Nb–O–Nb 163°).", "The relaxed crystal is itself among the listed phases, one from the Materials Project, and the Materials Project or the COD lists a sample in its space group.", "Weak moments appear on a coarse mesh of k-points, but not on the finest.", "Its Fermi level lies about 0.4 eV above a gap of about 3.0 eV, with 2 electrons between them for every 34 atoms."]}, "run_times": {"relaxation_and_ground_state": ["The learned potential PET-MAD, first guess at the structure, which DFT may not use (34 atoms): 15 s on 4 vCPUs (AMD EPYC).", "r²SCAN single point, 22 runs: from 5 s (34 atoms, 25 k-points, spin-polarised) to 85 s (68 atoms, 32 k-points, spin-polarised, light settings) on 16 vCPUs, summing to 6.5 min.", "r²SCAN relaxation, 3 runs (34 atoms, spin-polarised): from 17 s (49 k-points, 9 steps) to 19 s (98 k-points, 8 steps) on 16 vCPUs (AMD EPYC), summing to 54 s.", "r²SCAN single point with band energies (34 atoms, 98 k-points, bands at 118 k-points): 32 s on 16 vCPUs (Intel Xeon).", "Together these used 2.1 vCPU-hours."]}}